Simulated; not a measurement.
{"formula": "Ba2Al7Si", "space_group": "P-4m2", "property": "Bader charges", "method": {"name": "r²SCAN, with Bader's analysis of the density", "program": "our DFT code", "known_error": "In our tests on over 100 crystals, our DFT code's and VASP's mean charges of an element differed by 0.01 e in the median, and by about 0.3 e at most, in perchlorates, where our DFT code's match a calculation with all the electrons."}, "notes": ["Sites are numbered by element in the order of the structure's list, and are given only where an element's atoms differ by 0.05 e or more.", "A Bader charge is not an oxidation state: in a salt it's usually smaller, and in an alloy it also counts how the atoms share the space.", "Our own script averages the atoms' charges, and gives any maximum of the density on a bond between two like atoms of a non-metal or metalloid to those atoms.", "Electrons between the atoms, as in an electride, count as an atom's unless the density has a maximum there."], "structure": {"cell": {"a": 4.599, "c": 11.025}, "sites": [["Ba", "2g", 0, 0.5, 0.2549], ["Al", "1a", 0, 0, 0], ["Al", "1b", 0.5, 0.5, 0], ["Al", "1c", 0.5, 0.5, 0.5], ["Al", "2g", 0, 0.5, 0.6221], ["Al", "2g", 0, 0.5, 0.868], ["Si", "1d", 0, 0, 0.5]], "relaxed_in": "r²SCAN", "starting_structure": "a calculated one from the Alexandria database"}, "values": {"mean_charges_e": {"Ba": 1.17, "Al": -0.12, "Si": -1.53}, "charges_of_unlike_sites_e": {"Al1": -0.16, "Al2": -0.17, "Al3": -0.19, "Al4": 0.24, "Al5": -0.39}, "mean_basin_volumes_Å3": {"Ba": 26.5, "Al": 21.6, "Si": 29.3}}, "ground_state": {"method": "r²SCAN", "program": "our DFT code", "energy_above_hull_meV_per_atom": 46, "magnetic_order": "none"}, "run_times": {"this_property": ["Our DFT code, r²SCAN single point with Bader charges (10 atoms, 384 k-points): 26 s on 4 vCPUs (AMD EPYC)."]}}